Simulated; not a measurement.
{"formula": "NaGdCoWO6", "space_group": "P2_1", "property": "dielectric response", "method": {"name": "r²SCAN+U (U = 2.3 eV on Co and 3 eV on W) finite displacements for the vibrations and the Born charges, by forces and Berry phases, and HSE06 perturbation theory for the electronic permittivity, at 0 K, in its magnetic order", "program": "dft", "known_error": "In our tests of this method on magnetic insulators in which HSE06 gave a value, most of them with a U, the electronic permittivity was typically 5% from the measured one (12 crystals, whose mean errors reached 10%), and the static one typically 7% (15, many measured at room temperature, whose mean errors reached 21%)."}, "notes": ["Perturbation theory here doesn't take r²SCAN with spin, so the electronic permittivity is HSE06's, on the same structure.", "The indices and the reflectance, at normal incidence, hold well below the gap and above the vibrations, and the polarisability is by Clausius and Mossotti's relation. A single permittivity is a mean over directions, and the single index and the reflectance follow from the mean electronic permittivity. The principal indices are listed lowest first, and the birefringence is their spread.", "Tensors have x along a and y in the plane of a and b, and a Born tensor is that of the atom at its site's listed position, with a row for each direction of the field. An element's sites are numbered in the structure's order.", "The listed frequencies are harmonic, at Γ and transverse, with each degenerate set given once. Stability away from Γ wasn't calculated.", "The static permittivity is for a cell that keeps its shape, so it leaves out any part from a piezoelectric strain.", "The values leave out spin–orbit coupling.", "The remaining notes are on the crystal's structure and ground state.", "In our tests on oxides, the gap in r²SCAN with a U missed measured ones by 0.5 eV on average, and was about as often too wide as too narrow.", "r²SCAN+U can choose the wrong magnetic order, or give one to a crystal that really has none."], "values": {"static_permittivity": 17.6, "electronic_permittivity": 4.35, "ionic_permittivity": 13.2, "refractive_index": 2.09, "principal_refractive_indices": [2.051, 2.091, 2.115], "birefringence": 0.064, "reflectance_below_the_gap": 0.124, "electronic_polarisability_Å3_per_formula_unit": 14.7, "static_permittivity_tensor": [[17.5, 0, -0.2], [0, 20.4, 0], [-0.2, 0, 14.8]], "electronic_permittivity_tensor": [[4.37, 0, -0.01], [0, 4.47, 0], [-0.01, 0, 4.21]], "born_charges_e": [{"site": "Na", "mean": 1.14, "tensor": [[1.1, -0.01, 0.1], [-0.05, 1.09, 0.02], [-0.04, -0.08, 1.24]]}, {"site": "Gd", "mean": 3.93, "tensor": [[4.25, -0.31, -0.02], [-0.3, 4.15, -0.31], [-0.04, -0.2, 3.39]]}, {"site": "Co", "mean": 2.63, "tensor": [[2.5, 0.26, -0.26], [-0.19, 2.74, -0.05], [0.23, 0.03, 2.65]]}, {"site": "W", "mean": 6.89, "tensor": [[6.96, 0.34, 0.23], [-0.02, 7.2, -0.07], [-0.3, -0.08, 6.51]]}, {"site": "O1", "mean": -2.3, "tensor": [[-3.12, -1.13, 0.19], [-1.38, -2.34, -0.04], [0.02, -0.11, -1.44]]}, {"site": "O2", "mean": -2.35, "tensor": [[-2.12, -1.15, -0.08], [-1.16, -3.39, 0.12], [-0.27, -0.09, -1.53]]}, {"site": "O3", "mean": -2.56, "tensor": [[-2.48, 0.28, 0.45], [0.42, -2.21, 0.14], [0.35, 0.13, -2.99]]}, {"site": "O4", "mean": -2.21, "tensor": [[-1.27, -0.11, 0.46], [-0.02, -1.19, 0.26], [0.72, 0.23, -4.18]]}, {"site": "O5", "mean": -2.6, "tensor": [[-2.65, -0.92, -0.51], [-0.88, -3.37, -0.85], [-0.29, -0.55, -1.8]]}, {"site": "O6", "mean": -2.58, "tensor": [[-3.18, -0.76, -0.56], [-0.67, -2.7, -0.2], [-0.38, 0.01, -1.86]]}], "infrared_active_frequencies_cm-1": [85, 95, 111, 123, 126, 130, 134, 141, 145, 152, 162, 165, 169, 186, 196, 201, 201, 211, 224, 228, 231, 233, 241, 244, 247, 265, 270, 285, 294, 306, 310, 320, 323, 327, 346, 357, 383, 397, 403, 425, 437, 454, 472, 478, 496, 501, 530, 544, 548, 593, 596, 651, 661, 731, 784, 841, 852], "permittivity_that_each_adds": [0.03, 0.06, 0.02, 0.02, 0.25, 0.27, 0.4, 0.57, 0.12, 0.43, 0.09, 0.06, 0.37, 0.04, 0.13, 0.45, 0.04, 0.52, 0.29, 0.56, 0.0, 0.37, 0.26, 0.01, 0.46, 0.32, 0.01, 0.5, 0.75, 0.02, 0.18, 1.35, 0.95, 0.19, 0.31, 1.1, 0.02, 0.03, 0.18, 0.18, 0.03, 0.04, 0.09, 0.0, 0.0, 0.02, 0.07, 0.02, 0.24, 0.26, 0.06, 0.28, 0.04, 0.0, 0.13, 0.06, 0.0], "other_optical_frequencies_cm-1": [], "highest_polar_longitudinal_frequency_cm-1": 886}, "structure": {"cell": {"a": 5.388, "b": 5.543, "c": 7.811, "beta": 90.28}, "sites": [["Na", "2a", 0.2457, 0, 0.0008], ["Gd", "2a", 0.2637, 0.0968, 0.5004], ["Co", "2a", 0.2501, 0.5419, 0.7519], ["W", "2a", 0.2409, 0.5374, 0.2334], ["O", "2a", 0.0479, 0.2195, 0.7802], ["O", "2a", 0.074, 0.2422, 0.2137], ["O", "2a", 0.1504, 0.5061, 0.4938], ["O", "2a", 0.3313, 0.5689, 0.011], ["O", "2a", 0.4412, 0.8125, 0.312], ["O", "2a", 0.4698, 0.8403, 0.6905]], "relaxed_in": "r²SCAN+U (U = 2.3 eV on Co and 3 eV on W)", "starting_structure": "a calculated one from the Open Quantum Materials Database"}, "ground_state": {"method": "r²SCAN+U", "program": "dft", "energy_above_hull_meV_per_atom": 0, "magnetic_order": "antiferromagnetic"}, "notes_on_the_results": {"notes": ["Of the 13.2 that the ions add to the mean permittivity, 1.35 comes from the vibration at 320 cm⁻¹ (kinetic energy 75% O and 15% W) and 1.10 from that at 357 cm⁻¹ (84% O and 12% W). The lowest vibration that adds 0.1 or more is at 126 cm⁻¹ (56% Gd, 16% W and 11% Na), and adds 0.25. The polar vibrations' mean frequency, weighted by what each adds and taken over inverse squares, is 227 cm⁻¹.", "The lowest optical vibration's kinetic energy is 53% W, 24% Gd and 13% O, and the highest one's 99% O.", "For comparison, the crystal was relaxed again and calculated wholly in PBEsol, with a U of 3.32 eV on Co and 6.2 eV on W. Its volume there is 1.0% smaller. Its gap on the k-mesh is then 2.40 eV. That gives a mean electronic permittivity of 5.17 and a static one of 19.0, with the lowest vibration at 83 cm⁻¹. That relaxation, and any run in PBEsol with phonons or Berry phases, count in this record's times, but not in its values."]}, "run_times": {"this_property": ["r²SCAN+U finite-difference Γ-point phonons with their ground state (40 atoms, 32 k-points, spin-polarised): 79 min on 16 vCPUs (Intel Xeon).", "r²SCAN+U single point with Berry-phase polarisation, 61 runs (40 atoms, 54 k-points, spin-polarised): 44 s to 3.8 min each on 16 vCPUs, summing to 2.6 h.", "HSE06 single point (40 atoms, 12 k-points, spin-polarised): 30 min on 16 vCPUs (Intel Xeon).", "HSE06 DFPT permittivity and Born charges with their ground state (40 atoms, 12 k-points, further k-points of its own for the field's response, spin-polarised): 19 min on 32 vCPUs (Intel Xeon).", "PBEsol+U single point, 3 runs (40 atoms, spin-polarised): from 24 s (24 k-points) to 67 s (96 k-points) on 16 vCPUs (Intel Xeon), summing to 1.9 min.", "PBEsol+U search for the lowest filling of the orbitals (40 atoms, 9 k-points, spin-polarised, light settings): 17 min on 4 vCPUs (Intel Xeon).", "PBEsol+U relaxation (40 atoms, 24 k-points, spin-polarised, 7 steps): 1.7 min on 16 vCPUs (Intel Xeon).", "PBEsol+U single point with band energies, 2 runs (40 atoms, 96 k-points, spin-polarised): 49 s (bands at 20 k-points) and 3.8 min (bands at 73 k-points) on 16 vCPUs (Intel Xeon).", "PBEsol+U DFPT Γ-point phonons, permittivity and Born charges with their ground state (40 atoms, 32 k-points, 128-point k-mesh for the field's response in a reduced basis, spin-polarised): 4.1 h on 32 vCPUs (Intel Xeon).", "Together these used 216 vCPU-hours."]}}